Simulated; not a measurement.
{"formula": "CuAgAl2", "space_group": "Cmcm", "property": "Bader charges", "method": {"name": "r²SCAN, with Bader's analysis of the density", "program": "our DFT code", "known_error": "In our tests on over 100 crystals, our DFT code's and VASP's mean charges of an element differed by 0.01 e in the median, and by about 0.3 e at most, in perchlorates, where our DFT code's match a calculation with all the electrons."}, "notes": ["Sites are numbered by element in the order of the structure's list, and are given only where an element's atoms differ by 0.05 e or more.", "A Bader charge is not an oxidation state: in a salt it's usually smaller, and in an alloy it also counts how the atoms share the space.", "Our own script averages the atoms' charges, and gives any maximum of the density on a bond between two like atoms of a non-metal or metalloid to those atoms.", "Electrons between the atoms, as in an electride, count as an atom's unless the density has a maximum there."], "structure": {"cell": {"a": 2.832, "b": 19.863, "c": 4.23}, "sites": [["Cu", "4c", 0, 0.0442, 0.25], ["Ag", "4c", 0, 0.7936, 0.25], ["Al", "4c", 0, 0.4366, 0.25], ["Al", "4c", 0, 0.6529, 0.25]], "relaxed_in": "r²SCAN", "starting_structure": "a calculated one from the Alexandria database"}, "values": {"mean_charges_e": {"Cu": -1.44, "Ag": -0.61, "Al": 1.02}, "charges_of_unlike_sites_e": {"Al1": 1.14, "Al2": 0.91}, "mean_basin_volumes_Å3": {"Cu": 17.9, "Ag": 19.8, "Al": 10.9}}, "ground_state": {"method": "r²SCAN", "program": "our DFT code", "energy_above_hull_meV_per_atom": 91, "magnetic_order": "none"}, "run_times": {"this_property": ["Our DFT code, r²SCAN single point with Bader charges (8 atoms, 800 k-points): 48 s on 4 vCPUs (Intel Xeon)."]}}